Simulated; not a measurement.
{"material": "C49-TiSi₂ on AlSb(001)", "family": "semiconductors under one contact", "design": {"semiconductor": "AlSb", "face": "(001)", "contact": "C49-TiSi2"}, "name": "C49-TiSi₂ on AlSb(001)", "semiconductor": "AlSb", "semiconductor_face": "(001)", "contact": "C49-TiSi2", "contact_structure": "C49", "contact_space_group": "Cmcm", "spin": "none, so any magnetic order is left out", "terminating_element": null, "segregated_element": null, "method": "Periodic cells of alternating semiconductor and contact, each with two interfaces and its own orientation of the contact, which takes the strain. The learned potential PET-MAD chose each cell's endings and arrangement. Our DFT code then relaxed all but the semiconductor's middle in r²SCAN (PAW, 480 eV). A barrier joins r²SCAN's Fermi level to the bulk's HSE06 band edges through the electrostatic potential in that middle, with spin–orbit coupling in the valence edge. It and the interface energy are means of the cell's two interfaces. The interface energy is against the bulk semiconductor and the strained contact, whose strain energy is the learned potential's, at the chemical potentials given, which are in the middle of any range that is left free, and against the pure element for any added atoms. That with no reservoir has each cell at the potentials that favour it least, of those that the two crystals allow. A relaxation has settled once its forces are under 0.12 eV/Å and the next step promises under 0.03 eV, or once they are under 0.35 eV/Å and two steps have gained under 0.03 eV.", "check_against_measurements": {"summary": "The calculated electron barriers were compared with 84 published values, for cleanly laid metals and a few silicides on 16 semiconductors, and their difference between two semiconductors under one contact was 0.42 eV off (root mean square), or 0.38 eV without two partly finished cases. Diamond, SiC, GaN and ZnO were then set aside, as their barriers had been 0.6 to 1.2 eV off in separate checks of changing the contact, and on the other eleven it was 0.30 eV off, against 0.58 eV for predicting none, with barriers that were 0.16 eV too low on average, and nearly 0.4 eV on ZnS, ZnTe and CdTe. The difference between two contacts on one III–V crystal was worse than predicting none, and so was that between two nitrides or other such compounds on Si or Ge. On Ge, counting a later comparison, six of the seven contacts that were calculated under 0.35 eV measure 0.49 to 0.60. The ordered alloys, InAs, GaSb, AlSb, AlP, BP, BAs, BeTe, CdSe, the polar faces of CdS, compound contacts on any of these but Si and Ge, hole barriers, interface energies and the effect of changing the face are unchecked.", "properties": {"electron barrier": {"bar": "missed, with an error in a change of 0.42 eV, against a bar of 0.40 and 1.50 for predicting no change, once two partly finished cases are counted", "least_change_taken_as_resolved": "0.45 eV"}}, "failed": {"a barrier's change between two contacts on one III–V crystal": "an error in a change of 0.22 eV, against a bar of 0.40 and 0.17 for predicting no change", "a barrier's change between two nitrides or other such compounds on Si or Ge": "an error in a change of 0.36 eV, against a bar of 0.40 and 0.26 for predicting no change"}}, "notes": ["every interface is clean and at 0 K; the search lets the outer 3 to 4 Å of each crystal mix, which for a reactive metal can take up most or all of the contact, as that may be only 11 Å thick", "the search is short and can miss the lowest arrangement, and the barriers have no image lowering or band bending", "the k-mesh is shifted to leave out the zone's centre, so states at a band's very edge aren't sampled; a negative barrier means that the Fermi level lies in the band, and its size is rough", "VASP supplied the band edges' small steps from the k-mesh to the true extrema, and the spin–orbit shift"], "caution": "Some of these results are doubtful; see the notes after them.", "electron_barrier_eV": 0.89, "hole_barrier_eV": 0.69, "hse06_band_gap_eV": 1.57, "interface_energy_J_per_m2": 1.15, "interface_energy_with_no_reservoir_J_per_m2": 1.8, "values_are": "means over the cells", "cells_without_a_result": 0, "barrier_standard_error_eV": 0.1, "barrier_standard_error_is": "from the 0.14 eV by which such a contact's cells usually scatter", "chemical_potentials_against_the_elements_eV": {"Al": -0.27, "Sb": -0.27, "Ti": -0.83, "Si": -0.41}, "cells": [{"contact_face": "(010)", "contact_strains_percent": [-2.0, -3.1], "area_angstrom2": 95.5, "formula": "Al38Sb41Si80Ti48", "electron_barrier_eV": 0.96, "hole_barrier_eV": 0.61, "interface_energy_J_per_m2": 1.11, "k_mesh": [4, 4, 1], "largest_force_eV_per_angstrom": 0.079, "relaxation_settled": true, "thickest_mixed_layer_angstrom": 0.0, "contact_atoms": 128, "contact_atoms_over_3.6_angstrom_from_the_semiconductors": 101, "structure_from_the_learned_potential": {"lattice_angstrom": [[4.37, 8.74, 0.0], [-8.74, 4.37, 0.0], [1.585, -1.57, 43.176]], "species": ["Ti", "Ti", "Ti", "Ti", "Ti", "Ti", "Ti", "Ti", "Si", "Si", "Si", "Si", "Si", "Si", "Si", "Si", "Si", "Si", "Si", "Si", "Si", "Si", "Si", "Si", "Ti", "Ti", "Ti", "Ti", "Ti", "Ti", "Ti", "Ti", "Al", "Al", "Al", "Sb", "Sb", "Sb", "Sb", "Sb", "Al", "Al", "Al", "Al", "Al", "Sb", "Sb", "Sb", "Sb", "Sb", "Al", "Al", "Al", "Al", "Al", "Sb", "Sb", "Sb", "Sb", "Sb", "Al", "Al", "Al", "Al", "Al", "Sb", "Sb", "Sb", "Sb", "Sb", "Al", "Al", "Al", "Al", "Al", "Sb", "Sb", "Sb", "Sb", "Sb", "Al", "Al", "Al", "Al", "Al", "Sb", "Sb", "Sb", "Sb", "Sb", "Al", "Al", "Al", "Al", "Al", "Sb", "Sb", "Sb", "Sb", "Sb", "Al", "Al", "Al", "Al", "Al", "Sb", "Sb", "Sb", "Sb", "Sb", "Sb", "Ti", "Ti", "Ti", "Ti", "Ti", "Ti", "Ti", "Ti", "Si", "Si", "Si", "Si", "Si", "Si", "Si", "Si", "Si", "Si", "Si", "Si", "Si", "Si", "Si", "Si", "Ti", "Ti", "Ti", "Ti", "Ti", "Ti", "Ti", "Ti", "Si", "Si", "Si", "Si", "Si", "Si", "Si", "Si", "Si", "Si", "Si", "Si", "Si", "Si", "Si", "Si", "Ti", "Ti", "Ti", "Ti", "Ti", "Ti", "Ti", "Ti", "Si", "Si", "Si", "Si", "Si", "Si", "Si", "Si", "Si", "Si", "Si", "Si", "Si", "Si", "Si", "Si", "Ti", "Ti", "Ti", "Ti", "Ti", "Ti", "Ti", "Ti", "Si", "Si", "Si", "Si", "Si", "Si", "Si", "Si", "Si", "Si", "Si", "Si", "Si", "Si", "Si", "Si"], "cartesian_positions_angstrom": [[-4.856, 8.127, -15.533], [-0.478, 5.942, -15.528], [-3.743, 4.835, -15.523], [-1.587, 9.251, -15.526], [0.583, 2.641, -15.525], [-7.05, 3.723, -15.518], [-2.651, 1.586, -15.507], [2.778, 7.029, -15.506], [1.686, 4.803, -14.865], [-5.985, 5.907, -14.856], [-2.638, 7.066, -14.841], [0.576, 8.182, -14.843], [-4.843, 2.658, -14.791], [-3.778, 10.312, -14.774], [-0.474, 0.466, -14.74], [-1.55, 3.747, -14.741], [1.122, 6.487, -13.36], [-2.128, 5.428, -13.138], [-6.571, 7.54, -13.157], [-5.35, 4.276, -13.142], [0.068, 9.792, -13.1], [-3.264, 8.699, -13.101], [-4.33, 11.896, -13.059], [-0.972, 2.103, -13.014], [-4.328, 6.504, -13.009], [2.23, 8.653, -12.737], [-7.527, 5.322, -12.718], [-1.072, 7.605, -12.706], [-5.504, 9.721, -12.706], [-3.145, 3.226, -12.652], [0.041, 4.356, -12.563], [-2.12, 10.854, -12.524], [0.969, 6.829, -10.941], [-5.739, 6.462, -10.821], [-2.931, 6.516, -10.77], [-1.993, 9.028, -10.167], [-6.708, 4.015, -10.144], [-2.168, 4.063, -10.026], [2.204, 9.048, -9.998], [2.172, 4.528, -9.994], [-4.44, 4.331, -8.589], [-4.247, 8.763, -8.578], [0.04, 8.839, -8.46], [4.355, 8.671, -8.472], [-0.036, 4.336, -8.436], [-4.381, 2.239, -6.905], [-4.372, 6.549, -7.033], [-4.367, 10.883, -6.935], [0.028, 2.133, -6.942], [-0.019, 6.589, -6.978], [2.185, 6.555, -5.408], [-2.185, 2.185, -5.408], [-2.185, 6.555, -5.408], [-2.185, 10.925, -5.408], [-6.555, 6.555, -5.408], [2.185, 8.74, -3.863], [-2.185, 4.37, -3.863], [-2.185, 8.74, -3.863], [-6.555, 4.37, -3.863], [2.185, 4.37, -3.863], [-4.37, 8.74, -2.318], [0.0, 0.0, -2.318], [0.0, 4.37, -2.318], [0.0, 8.74, -2.318], [-4.37, 4.37, -2.318], [-4.37, 10.925, -0.772], [0.0, 2.185, -0.772], [0.0, 6.555, -0.772], [-4.37, 2.185, -0.772], [-4.37, 6.555, -0.772], [-2.185, 6.555, 0.772], [-2.185, 10.925, 0.772], [-6.555, 6.555, 0.772], [2.185, 6.555, 0.772], [-2.185, 2.185, 0.772], [-2.185, 8.74, 2.318], [-6.555, 4.37, 2.318], [2.185, 4.37, 2.318], [2.185, 8.74, 2.318], [-2.185, 4.37, 2.318], [0.0, 4.37, 3.863], [0.0, 8.74, 3.863], [-4.37, 4.37, 3.863], [-4.37, 8.74, 3.863], [-4.37, 13.11, 3.863], [0.0, 6.555, 5.408], [-4.37, 2.185, 5.408], [-4.37, 6.555, 5.408], [-4.37, 10.925, 5.408], [0.0, 2.185, 5.408], [-6.565, 6.485, 6.931], [2.184, 6.55, 6.943], [-2.177, 2.251, 6.93], [-2.171, 6.592, 6.972], [-2.2, 10.883, 6.973], [2.206, 8.793, 8.413], [2.168, 4.31, 8.417], [-6.603, 4.324, 8.53], [-2.136, 4.409, 8.529], [-2.181, 8.737, 8.611], [-4.37, 4.373, 9.974], [0.076, 4.321, 10.072], [-0.078, 0.045, 10.072], [0.132, 8.834, 10.094], [-4.493, 8.65, 10.093], [0.743, 6.531, 11.524], [-5.115, 10.945, 11.526], [-4.035, 2.346, 11.606], [-4.698, 6.396, 11.607], [0.001, 2.183, 11.853], [-2.181, 8.747, 12.289], [-6.558, 5.592, 13.838], [-2.174, 3.153, 13.84], [3.358, 8.722, 13.925], [1.016, 4.385, 13.926], [-3.296, 6.63, 14.016], [-1.069, 10.855, 14.017], [-0.072, 7.586, 14.05], [-4.293, 9.901, 14.052], [-4.368, 4.372, 14.253], [1.125, 9.737, 14.332], [-5.49, 7.748, 14.338], [-1.191, 5.4, 14.421], [-3.175, 12.088, 14.436], [2.184, 6.555, 14.463], [0.002, 2.184, 14.627], [-2.184, 8.742, 14.819], [-3.801, 2.724, 15.975], [-4.93, 6.02, 15.978], [1.649, 8.2, 16.098], [-6.011, 9.285, 16.103], [-0.574, 3.849, 16.151], [-8.159, 4.897, 16.162], [-1.634, 7.019, 16.199], [-2.729, 10.464, 16.203], [-5.965, 3.855, 16.809], [-2.765, 4.89, 16.809], [-7.101, 7.11, 16.816], [-1.632, 1.635, 16.816], [0.566, 6.007, 16.822], [-4.928, 11.479, 16.822], [-0.529, 9.287, 16.829], [-3.832, 8.198, 16.832], [1.092, 4.375, 18.796], [-6.548, 5.468, 18.792], [-3.28, 6.555, 18.794], [-2.184, 3.277, 18.792], [3.285, 8.741, 18.796], [-4.367, 9.84, 18.799], [-1.082, 10.93, 18.795], [0.004, 7.646, 18.798], [2.189, 6.557, 18.816], [-5.463, 7.65, 18.81], [-2.181, 8.742, 18.822], [-1.096, 5.46, 18.81], [0.004, 2.187, 18.813], [-3.266, 12.024, 18.81], [-4.366, 4.372, 18.81], [1.1, 9.833, 18.81], [-6.007, 9.287, 20.804], [-4.914, 6.009, 20.806], [-1.638, 7.097, 20.799], [-0.544, 3.824, 20.798], [-8.187, 4.916, 20.796], [-2.726, 10.382, 20.798], [-3.818, 2.729, 20.806], [1.644, 8.194, 20.804], [0.548, 6.01, 21.434], [-7.099, 7.102, 21.433], [-3.822, 8.195, 21.432], [-2.73, 4.915, 21.431], [-1.633, 1.639, 21.43], [-4.912, 11.472, 21.433], [-6.004, 3.824, 21.433], [-0.544, 9.285, 21.43], [1.099, 4.372, 23.05], [-6.55, 5.461, 23.05], [-3.274, 6.553, 23.048], [-2.177, 3.278, 23.049], [3.286, 8.743, 23.049], [-4.368, 9.832, 23.05], [-1.087, 10.923, 23.05], [0.004, 7.651, 23.05], [-1.085, 5.465, 23.674], [0.008, 2.186, 23.669], [-5.458, 7.646, 23.676], [-4.364, 4.365, 23.677], [1.102, 9.835, 23.672], [2.192, 6.561, 23.675], [-3.273, 12.013, 23.671], [-2.184, 8.741, 23.67], [-0.534, 3.831, 25.665], [-8.188, 4.915, 25.661], [-4.916, 5.998, 25.663], [-3.817, 2.731, 25.67], [1.647, 8.206, 25.666], [-6.007, 9.29, 25.658], [-2.734, 10.374, 25.67], [-1.634, 7.106, 25.662], [0.553, 6.023, 25.675], [-7.096, 7.098, 25.677], [-3.825, 8.188, 25.687], [-2.723, 4.915, 25.68], [-1.626, 1.644, 25.686], [-4.914, 11.475, 25.688], [-6.008, 3.81, 25.676], [-0.544, 9.29, 25.671]]}, "structure_relaxed_in_r2scan": {"lattice_angstrom": [[4.37, 8.74, 0.0], [-8.74, 4.37, 0.0], [1.573, -1.573, 43.238]], "species": ["Ti", "Ti", "Ti", "Ti", "Ti", "Ti", "Ti", "Ti", "Si", "Si", "Si", "Si", "Si", "Si", "Si", "Si", "Si", "Si", "Si", "Si", "Si", "Si", "Si", "Si", "Ti", "Ti", "Ti", "Ti", "Ti", "Ti", "Ti", "Ti", "Al", "Al", "Al", "Sb", "Sb", "Sb", "Sb", "Sb", "Al", "Al", "Al", "Al", "Al", "Sb", "Sb", "Sb", "Sb", "Sb", "Al", "Al", "Al", "Al", "Al", "Sb", "Sb", "Sb", "Sb", "Sb", "Al", "Al", "Al", "Al", "Al", "Sb", "Sb", "Sb", "Sb", "Sb", "Al", "Al", "Al", "Al", "Al", "Sb", "Sb", "Sb", "Sb", "Sb", "Al", "Al", "Al", "Al", "Al", "Sb", "Sb", "Sb", "Sb", "Sb", "Al", "Al", "Al", "Al", "Al", "Sb", "Sb", "Sb", "Sb", "Sb", "Al", "Al", "Al", "Al", "Al", "Sb", "Sb", "Sb", "Sb", "Sb", "Sb", "Ti", "Ti", "Ti", "Ti", "Ti", "Ti", "Ti", "Ti", "Si", "Si", "Si", "Si", "Si", "Si", "Si", "Si", "Si", "Si", "Si", "Si", "Si", "Si", "Si", "Si", "Ti", "Ti", "Ti", "Ti", "Ti", "Ti", "Ti", "Ti", "Si", "Si", "Si", "Si", "Si", "Si", "Si", "Si", "Si", "Si", "Si", "Si", "Si", "Si", "Si", "Si", "Ti", "Ti", "Ti", "Ti", "Ti", "Ti", "Ti", "Ti", "Si", "Si", "Si", "Si", "Si", "Si", "Si", "Si", "Si", "Si", "Si", "Si", "Si", "Si", "Si", "Si", "Ti", "Ti", "Ti", "Ti", "Ti", "Ti", "Ti", "Ti", "Si", "Si", "Si", "Si", "Si", "Si", "Si", "Si", "Si", "Si", "Si", "Si", "Si", "Si", "Si", "Si"], "cartesian_positions_angstrom": [[-4.844, 8.139, -15.545], [-0.469, 5.943, -15.542], [-3.734, 4.836, -15.54], [-1.575, 9.255, -15.54], [0.593, 2.651, -15.539], [-7.04, 3.732, -15.532], [-2.644, 1.587, -15.525], [2.785, 7.036, -15.527], [1.697, 4.826, -14.875], [-5.96, 5.914, -14.874], [-2.637, 7.071, -14.851], [0.591, 8.191, -14.834], [-4.836, 2.659, -14.811], [-3.769, 10.328, -14.772], [-0.466, 0.457, -14.749], [-1.541, 3.737, -14.756], [1.13, 6.497, -13.354], [-2.104, 5.429, -13.205], [-6.543, 7.546, -13.226], [-5.321, 4.282, -13.183], [0.065, 9.808, -13.113], [-3.272, 8.696, -13.13], [-4.334, 11.907, -13.055], [-0.943, 2.113, -13.087], [-4.309, 6.502, -13.009], [2.221, 8.661, -12.744], [-7.501, 5.336, -12.74], [-1.065, 7.615, -12.716], [-5.49, 9.736, -12.742], [-3.134, 3.228, -12.666], [0.075, 4.362, -12.522], [-2.127, 10.864, -12.527], [0.966, 6.833, -10.943], [-5.749, 6.5, -10.858], [-2.9, 6.492, -10.797], [-1.996, 9.033, -10.185], [-6.699, 4.025, -10.169], [-2.171, 4.064, -10.02], [2.202, 9.009, -9.975], [2.146, 4.535, -9.98], [-4.459, 4.321, -8.596], [-4.226, 8.774, -8.586], [0.033, 8.806, -8.462], [4.368, 8.671, -8.476], [-0.046, 4.33, -8.422], [-4.383, 2.228, -6.912], [-4.374, 6.546, -7.033], [-4.366, 10.882, -6.933], [0.025, 2.13, -6.932], [-0.024, 6.575, -6.956], [2.185, 6.555, -5.408], [-2.185, 2.185, -5.408], [-2.185, 6.555, -5.408], [-2.185, 10.925, -5.408], [-6.555, 6.555, -5.408], [2.185, 8.74, -3.863], [-2.185, 4.37, -3.863], [-2.185, 8.74, -3.863], [-6.555, 4.37, -3.863], [2.185, 4.37, -3.863], [-4.37, 8.74, -2.318], [0.0, 0.0, -2.318], [0.0, 4.37, -2.318], [0.0, 8.74, -2.318], [-4.37, 4.37, -2.318], [-4.37, 10.925, -0.772], [0.0, 2.185, -0.772], [0.0, 6.555, -0.772], [-4.37, 2.185, -0.772], [-4.37, 6.555, -0.772], [-2.185, 6.555, 0.772], [-2.185, 10.925, 0.772], [-6.555, 6.555, 0.772], [2.185, 6.555, 0.772], [-2.185, 2.185, 0.772], [-2.185, 8.74, 2.318], [-6.555, 4.37, 2.318], [2.185, 4.37, 2.318], [2.185, 8.74, 2.318], [-2.185, 4.37, 2.318], [0.0, 4.37, 3.863], [0.0, 8.74, 3.863], [-4.37, 4.37, 3.863], [-4.37, 8.74, 3.863], [-4.37, 13.11, 3.863], [0.0, 6.555, 5.408], [-4.37, 2.185, 5.408], [-4.37, 6.555, 5.408], [-4.37, 10.925, 5.408], [0.0, 2.185, 5.408], [-6.567, 6.48, 6.937], [2.185, 6.555, 6.944], [-2.174, 2.26, 6.937], [-2.169, 6.592, 6.967], [-2.201, 10.888, 6.968], [2.188, 8.798, 8.417], [2.182, 4.311, 8.417], [-6.604, 4.319, 8.532], [-2.136, 4.42, 8.532], [-2.185, 8.74, 8.589], [-4.37, 4.371, 9.991], [0.09, 4.335, 10.072], [-0.089, 0.036, 10.072], [0.116, 8.864, 10.1], [-4.486, 8.617, 10.099], [0.743, 6.555, 11.506], [-5.111, 10.925, 11.505], [-3.965, 2.354, 11.6], [-4.773, 6.388, 11.6], [0.001, 2.185, 11.891], [-2.184, 8.742, 12.255], [-6.576, 5.589, 13.823], [-2.16, 3.155, 13.822], [3.337, 8.734, 13.916], [1.037, 4.38, 13.917], [-3.265, 6.627, 13.977], [-1.101, 10.857, 13.977], [-0.058, 7.587, 14.052], [-4.307, 9.898, 14.051], [-4.368, 4.372, 14.206], [1.104, 9.741, 14.365], [-5.47, 7.743, 14.37], [-1.179, 5.394, 14.446], [-3.188, 12.09, 14.448], [2.187, 6.557, 14.475], [0.002, 2.186, 14.638], [-2.182, 8.742, 14.784], [-3.807, 2.736, 15.933], [-4.928, 6.007, 15.934], [1.641, 8.205, 16.087], [-6.006, 9.28, 16.089], [-0.567, 3.851, 16.143], [-8.168, 4.894, 16.144], [-1.628, 7.033, 16.18], [-2.737, 10.45, 16.18], [-5.983, 3.843, 16.786], [-2.752, 4.901, 16.787], [-7.098, 7.106, 16.794], [-1.637, 1.638, 16.794], [0.562, 6.004, 16.808], [-4.927, 11.481, 16.808], [-0.537, 9.295, 16.813], [-3.828, 8.189, 16.813], [1.092, 4.374, 18.788], [-6.548, 5.466, 18.78], [-3.282, 6.553, 18.783], [-2.187, 3.278, 18.781], [3.284, 8.74, 18.788], [-4.37, 9.835, 18.789], [-1.083, 10.931, 18.782], [0.005, 7.649, 18.789], [2.187, 6.557, 18.808], [-5.464, 7.647, 18.799], [-2.183, 8.742, 18.816], [-1.096, 5.461, 18.808], [0.003, 2.187, 18.806], [-3.269, 12.023, 18.808], [-4.367, 4.372, 18.794], [1.099, 9.837, 18.799], [-6.009, 9.288, 20.825], [-4.915, 6.011, 20.823], [-1.637, 7.103, 20.819], [-0.544, 3.827, 20.819], [-8.188, 4.918, 20.818], [-2.728, 10.381, 20.818], [-3.819, 2.732, 20.824], [1.643, 8.196, 20.824], [0.547, 6.011, 21.455], [-7.1, 7.104, 21.453], [-3.822, 8.196, 21.455], [-2.729, 4.918, 21.451], [-1.634, 1.64, 21.453], [-4.913, 11.473, 21.453], [-6.005, 3.825, 21.45], [-0.544, 9.288, 21.455], [1.096, 4.373, 23.058], [-6.552, 5.462, 23.054], [-3.275, 6.554, 23.054], [-2.182, 3.28, 23.055], [3.282, 8.742, 23.056], [-4.37, 9.834, 23.056], [-1.09, 10.927, 23.056], [0.003, 7.651, 23.058], [-1.089, 5.467, 23.685], [0.004, 2.188, 23.672], [-5.46, 7.647, 23.679], [-4.367, 4.369, 23.686], [1.098, 9.835, 23.677], [2.187, 6.559, 23.683], [-3.275, 12.017, 23.68], [-2.185, 8.742, 23.674], [-0.536, 3.826, 25.702], [-8.19, 4.916, 25.7], [-4.918, 6.006, 25.697], [-3.818, 2.726, 25.705], [1.642, 8.206, 25.702], [-6.009, 9.287, 25.694], [-2.733, 10.376, 25.704], [-1.638, 7.111, 25.699], [0.553, 6.021, 25.714], [-7.1, 7.098, 25.712], [-3.823, 8.192, 25.725], [-2.727, 4.916, 25.718], [-1.63, 1.643, 25.727], [-4.914, 11.474, 25.725], [-6.012, 3.814, 25.715], [-0.545, 9.292, 25.714]]}}, {"contact_face": "(110)", "contact_strains_percent": [-1.1, -3.1], "area_angstrom2": 95.5, "formula": "Al41Sb46Si50Ti33", "electron_barrier_eV": 0.81, "hole_barrier_eV": 0.76, "interface_energy_J_per_m2": 1.19, "k_mesh": [4, 4, 1], "largest_force_eV_per_angstrom": 0.091, "relaxation_settled": true, "thickest_mixed_layer_angstrom": 0.0, "contact_atoms": 83, "contact_atoms_over_3.6_angstrom_from_the_semiconductors": 52, "structure_from_the_learned_potential": {"lattice_angstrom": [[4.37, 8.74, 0.0], [-8.74, 4.37, 0.0], [0.736, -3.223, 39.036]], "species": ["Si", "Si", "Si", "Si", "Si", "Si", "Si", "Si", "Si", "Si", "Si", "Si", "Si", "Si", "Si", "Si", "Ti", "Ti", "Ti", "Ti", "Ti", "Ti", "Ti", "Ti", "Al", "Sb", "Sb", "Sb", "Sb", "Sb", "Sb", "Al", "Al", "Al", "Al", "Al", "Sb", "Sb", "Sb", "Sb", "Sb", "Al", "Al", "Al", "Al", "Al", "Sb", "Sb", "Sb", "Sb", "Sb", "Al", "Al", "Al", "Al", "Al", "Sb", "Sb", "Sb", "Sb", "Sb", "Al", "Al", "Al", "Al", "Al", "Sb", "Sb", "Sb", "Sb", "Sb", "Al", "Al", "Al", "Al", "Al", "Sb", "Sb", "Sb", "Sb", "Sb", "Al", "Al", "Al", "Al", "Al", "Sb", "Sb", "Sb", "Sb", "Sb", "Al", "Al", "Al", "Al", "Al", "Sb", "Sb", "Sb", "Sb", "Sb", "Al", "Al", "Al", "Al", "Al", "Sb", "Sb", "Sb", "Sb", "Sb", "Ti", "Si", "Si", "Ti", "Ti", "Ti", "Ti", "Ti", "Ti", "Ti", "Ti", "Si", "Si", "Si", "Si", "Si", "Si", "Si", "Si", "Si", "Si", "Si", "Si", "Si", "Si", "Si", "Si", "Ti", "Ti", "Ti", "Ti", "Ti", "Ti", "Ti", "Ti", "Si", "Si", "Si", "Si", "Si", "Si", "Si", "Si", "Si", "Si", "Si", "Si", "Si", "Si", "Si", "Si", "Ti", "Ti", "Ti", "Ti", "Ti", "Ti", "Ti", "Ti"], "cartesian_positions_angstrom": [[0.995, 3.82, -17.743], [-2.278, 2.694, -17.734], [-1.217, 10.341, -17.699], [-4.498, 9.281, -17.687], [0.105, 0.886, -17.141], [-5.313, 6.389, -17.103], [-2.047, 7.469, -17.038], [1.233, 8.493, -17.03], [-6.492, 4.37, -16.731], [-3.191, 5.437, -16.672], [3.372, 7.567, -16.63], [0.077, 6.457, -16.584], [-4.025, 2.52, -16.046], [-0.781, 3.679, -16.046], [-2.978, 10.23, -15.966], [-6.297, 9.104, -15.942], [-7.301, 6.744, -15.667], [-1.768, 1.288, -15.553], [-4.04, 7.914, -15.528], [-0.718, 8.949, -15.516], [-4.842, 4.803, -14.942], [-3.709, 12.56, -14.901], [1.777, 6.952, -14.78], [-1.647, 5.98, -14.756], [0.575, 4.522, -14.124], [-2.618, 3.482, -13.866], [-1.385, 11.209, -13.837], [-4.659, 10.336, -13.414], [0.397, 1.703, -13.142], [-4.233, 6.699, -13.067], [-0.181, 7.809, -13.006], [1.961, 6.553, -11.792], [-1.812, 2.19, -11.605], [-2.076, 6.561, -11.543], [-2.664, 10.839, -11.533], [-6.345, 6.468, -11.438], [2.109, 4.408, -10.121], [2.214, 8.709, -10.138], [-2.087, 4.351, -10.035], [-6.547, 4.263, -9.992], [-2.252, 8.729, -9.981], [0.016, 8.778, -8.554], [-4.458, 8.763, -8.498], [-4.324, 4.314, -8.505], [4.349, 8.754, -8.493], [0.034, 4.386, -8.441], [-4.35, 2.165, -6.948], [-4.386, 6.541, -6.993], [-4.382, 10.937, -6.954], [0.001, 2.186, -6.945], [0.009, 6.603, -6.969], [2.185, 6.555, -5.408], [-2.185, 2.185, -5.408], [-2.185, 6.555, -5.408], [-2.185, 10.925, -5.408], [-6.555, 6.555, -5.408], [2.185, 8.74, -3.863], [-2.185, 4.37, -3.863], [-2.185, 8.74, -3.863], [-6.555, 4.37, -3.863], [2.185, 4.37, -3.863], [-4.37, 8.74, -2.318], [0.0, 0.0, -2.318], [0.0, 4.37, -2.318], [0.0, 8.74, -2.318], [-4.37, 4.37, -2.318], [-4.37, 10.925, -0.772], [0.0, 2.185, -0.772], [0.0, 6.555, -0.772], [-4.37, 2.185, -0.772], [-4.37, 6.555, -0.772], [-2.185, 6.555, 0.772], [-2.185, 10.925, 0.772], [-6.555, 6.555, 0.772], [2.185, 6.555, 0.772], [-2.185, 2.185, 0.772], [-2.185, 8.74, 2.318], [-6.555, 4.37, 2.318], [2.185, 4.37, 2.318], [2.185, 8.74, 2.318], [-2.185, 4.37, 2.318], [0.0, 4.37, 3.863], [0.0, 8.74, 3.863], [-4.37, 4.37, 3.863], [-4.37, 8.74, 3.863], [-4.37, 13.11, 3.863], [0.0, 6.555, 5.408], [-4.37, 2.185, 5.408], [-4.37, 6.555, 5.408], [-4.37, 10.925, 5.408], [0.0, 2.185, 5.408], [-6.581, 6.677, 6.968], [2.162, 6.444, 6.932], [-2.148, 2.215, 6.983], [-2.166, 6.514, 6.961], [-2.191, 10.88, 6.895], [-6.535, 4.382, 8.361], [2.155, 8.646, 8.388], [-2.326, 8.74, 8.457], [-1.924, 4.386, 8.588], [2.059, 4.404, 8.677], [-4.266, 4.555, 9.72], [-0.077, 9.063, 9.791], [-4.358, 12.652, 9.801], [-4.463, 8.71, 10.132], [0.069, 4.521, 10.636], [-4.174, 2.472, 11.287], [-0.152, 1.586, 11.377], [-4.215, 6.41, 11.635], [-0.38, 7.258, 11.661], [-3.754, 10.835, 11.812], [-6.448, 4.235, 11.916], [1.779, 5.543, 12.709], [-1.43, 4.444, 12.789], [-1.321, 9.757, 13.113], [-4.703, 8.667, 13.201], [0.843, 3.24, 13.238], [-2.317, 2.069, 13.238], [-2.177, 6.695, 13.828], [0.057, 0.168, 13.866], [1.103, 7.79, 13.97], [-5.425, 5.705, 14.012], [-6.389, 3.318, 14.312], [-5.395, 10.931, 14.32], [-3.25, 4.312, 14.341], [0.08, 5.443, 14.43], [-2.979, 9.23, 14.921], [0.312, 10.267, 14.961], [-6.247, 8.053, 15.069], [-0.768, 2.629, 15.067], [-0.871, 8.238, 15.421], [2.469, 9.314, 15.434], [-4.082, 7.176, 15.46], [-7.396, 6.013, 15.482], [-3.838, 11.881, 16.026], [1.613, 6.424, 16.123], [-4.973, 4.225, 16.106], [-1.738, 5.307, 16.086], [-1.625, 10.607, 16.604], [-4.886, 9.53, 16.617], [-2.722, 2.953, 16.636], [0.545, 4.064, 16.654], [-2.422, 7.547, 17.332], [-5.696, 6.456, 17.333], [0.843, 8.635, 17.312], [-0.242, 0.983, 17.341], [-0.197, 6.286, 17.849], [-3.459, 5.195, 17.853], [3.102, 7.384, 17.835], [-6.742, 4.097, 17.831], [-1.052, 3.414, 18.507], [-4.324, 2.313, 18.494], [-6.512, 8.882, 18.493], [-3.226, 9.964, 18.488], [1.082, 2.495, 18.912], [-2.197, 1.387, 18.903], [-4.387, 7.953, 18.907], [-1.098, 9.037, 18.907], [-4.144, 12.72, 19.551], [1.312, 7.252, 19.562], [-5.237, 5.084, 19.563], [-1.972, 6.164, 19.583], [-1.904, 11.466, 20.062], [-5.2, 10.361, 20.066], [-2.993, 3.82, 20.084], [0.278, 4.904, 20.097], [-2.712, 8.392, 20.766], [-5.994, 7.306, 20.786], [0.584, 9.48, 20.778], [-0.526, 1.839, 20.775]]}, "structure_relaxed_in_r2scan": {"lattice_angstrom": [[4.37, 8.74, 0.0], [-8.74, 4.37, 0.0], [0.739, -3.228, 39.05]], "species": ["Si", "Si", "Si", "Si", "Si", "Si", "Si", "Si", "Si", "Si", "Si", "Si", "Si", "Si", "Si", "Si", "Ti", "Ti", "Ti", "Ti", "Ti", "Ti", "Ti", "Ti", "Al", "Sb", "Sb", "Sb", "Sb", "Sb", "Sb", "Al", "Al", "Al", "Al", "Al", "Sb", "Sb", "Sb", "Sb", "Sb", "Al", "Al", "Al", "Al", "Al", "Sb", "Sb", "Sb", "Sb", "Sb", "Al", "Al", "Al", "Al", "Al", "Sb", "Sb", "Sb", "Sb", "Sb", "Al", "Al", "Al", "Al", "Al", "Sb", "Sb", "Sb", "Sb", "Sb", "Al", "Al", "Al", "Al", "Al", "Sb", "Sb", "Sb", "Sb", "Sb", "Al", "Al", "Al", "Al", "Al", "Sb", "Sb", "Sb", "Sb", "Sb", "Al", "Al", "Al", "Al", "Al", "Sb", "Sb", "Sb", "Sb", "Sb", "Al", "Al", "Al", "Al", "Al", "Sb", "Sb", "Sb", "Sb", "Sb", "Ti", "Si", "Si", "Ti", "Ti", "Ti", "Ti", "Ti", "Ti", "Ti", "Ti", "Si", "Si", "Si", "Si", "Si", "Si", "Si", "Si", "Si", "Si", "Si", "Si", "Si", "Si", "Si", "Si", "Ti", "Ti", "Ti", "Ti", "Ti", "Ti", "Ti", "Ti", "Si", "Si", "Si", "Si", "Si", "Si", "Si", "Si", "Si", "Si", "Si", "Si", "Si", "Si", "Si", "Si", "Ti", "Ti", "Ti", "Ti", "Ti", "Ti", "Ti", "Ti"], "cartesian_positions_angstrom": [[0.989, 3.828, -17.738], [-2.28, 2.706, -17.707], [-1.213, 10.348, -17.676], [-4.503, 9.29, -17.671], [0.104, 0.884, -17.122], [-5.319, 6.397, -17.092], [-2.055, 7.484, -17.011], [1.238, 8.504, -17.005], [-6.504, 4.401, -16.722], [-3.204, 5.466, -16.657], [3.374, 7.565, -16.625], [0.065, 6.482, -16.567], [-4.025, 2.529, -16.018], [-0.784, 3.697, -16.008], [-2.977, 10.229, -15.943], [-6.311, 9.131, -15.934], [-7.313, 6.783, -15.669], [-1.765, 1.317, -15.534], [-4.054, 7.935, -15.519], [-0.723, 8.963, -15.499], [-4.873, 4.81, -14.924], [-3.718, 12.561, -14.902], [1.806, 6.96, -14.769], [-1.663, 5.994, -14.733], [0.594, 4.549, -14.092], [-2.62, 3.518, -13.851], [-1.39, 11.231, -13.813], [-4.648, 10.353, -13.392], [0.375, 1.686, -13.154], [-4.218, 6.709, -13.069], [-0.162, 7.808, -13.028], [1.978, 6.547, -11.804], [-1.796, 2.202, -11.632], [-2.03, 6.518, -11.582], [-2.694, 10.831, -11.517], [-6.345, 6.444, -11.469], [2.111, 4.392, -10.119], [2.214, 8.714, -10.148], [-2.098, 4.341, -10.021], [-6.545, 4.258, -9.984], [-2.236, 8.687, -9.998], [0.024, 8.769, -8.553], [-4.445, 8.748, -8.51], [-4.323, 4.305, -8.497], [4.344, 8.754, -8.496], [0.033, 4.368, -8.444], [-4.354, 2.156, -6.939], [-4.385, 6.536, -6.981], [-4.383, 10.928, -6.956], [0.001, 2.179, -6.931], [0.01, 6.591, -6.964], [2.185, 6.555, -5.408], [-2.185, 2.185, -5.408], [-2.185, 6.555, -5.408], [-2.185, 10.925, -5.408], [-6.555, 6.555, -5.408], [2.185, 8.74, -3.863], [-2.185, 4.37, -3.863], [-2.185, 8.74, -3.863], [-6.555, 4.37, -3.863], [2.185, 4.37, -3.863], [-4.37, 8.74, -2.318], [0.0, 0.0, -2.318], [0.0, 4.37, -2.318], [0.0, 8.74, -2.318], [-4.37, 4.37, -2.318], [-4.37, 10.925, -0.772], [0.0, 2.185, -0.772], [0.0, 6.555, -0.772], [-4.37, 2.185, -0.772], [-4.37, 6.555, -0.772], [-2.185, 6.555, 0.772], [-2.185, 10.925, 0.772], [-6.555, 6.555, 0.772], [2.185, 6.555, 0.772], [-2.185, 2.185, 0.772], [-2.185, 8.74, 2.318], [-6.555, 4.37, 2.318], [2.185, 4.37, 2.318], [2.185, 8.74, 2.318], [-2.185, 4.37, 2.318], [0.0, 4.37, 3.863], [0.0, 8.74, 3.863], [-4.37, 4.37, 3.863], [-4.37, 8.74, 3.863], [-4.37, 13.11, 3.863], [0.0, 6.555, 5.408], [-4.37, 2.185, 5.408], [-4.37, 6.555, 5.408], [-4.37, 10.925, 5.408], [0.0, 2.185, 5.408], [-6.579, 6.667, 6.972], [2.165, 6.446, 6.929], [-2.149, 2.217, 6.988], [-2.163, 6.529, 6.966], [-2.19, 10.891, 6.904], [-6.528, 4.388, 8.363], [2.178, 8.646, 8.375], [-2.335, 8.748, 8.455], [-1.915, 4.399, 8.594], [2.075, 4.402, 8.667], [-4.263, 4.556, 9.739], [-0.064, 9.029, 9.766], [-4.341, 12.599, 9.792], [-4.462, 8.746, 10.163], [0.09, 4.451, 10.633], [-4.206, 2.436, 11.251], [-0.231, 1.544, 11.37], [-4.301, 6.4, 11.66], [-0.406, 7.268, 11.671], [-3.76, 10.871, 11.834], [-6.479, 4.28, 11.848], [1.813, 5.555, 12.705], [-1.466, 4.454, 12.762], [-1.318, 9.777, 13.124], [-4.683, 8.69, 13.184], [0.839, 3.226, 13.204], [-2.344, 2.092, 13.225], [-2.186, 6.674, 13.845], [0.084, 0.192, 13.896], [1.12, 7.763, 13.964], [-5.44, 5.691, 14.039], [-6.376, 3.296, 14.285], [-5.366, 10.929, 14.303], [-3.256, 4.299, 14.358], [0.073, 5.42, 14.407], [-2.971, 9.224, 14.93], [0.314, 10.262, 14.964], [-6.246, 8.053, 15.054], [-0.761, 2.61, 15.065], [-0.863, 8.245, 15.409], [2.46, 9.314, 15.424], [-4.088, 7.185, 15.464], [-7.391, 6.023, 15.497], [-3.828, 11.874, 16.018], [1.612, 6.415, 16.106], [-4.975, 4.215, 16.111], [-1.731, 5.309, 16.089], [-1.616, 10.602, 16.624], [-4.889, 9.527, 16.628], [-2.721, 2.95, 16.644], [0.556, 4.062, 16.656], [-2.42, 7.56, 17.339], [-5.699, 6.468, 17.338], [0.85, 8.646, 17.314], [-0.251, 0.992, 17.336], [-0.189, 6.28, 17.846], [-3.452, 5.192, 17.863], [3.101, 7.376, 17.84], [-6.744, 4.097, 17.842], [-1.049, 3.417, 18.52], [-4.318, 2.32, 18.511], [-6.51, 8.876, 18.514], [-3.226, 9.962, 18.5], [1.08, 2.495, 18.923], [-2.196, 1.398, 18.925], [-4.382, 7.958, 18.922], [-1.096, 9.05, 18.923], [-4.154, 12.73, 19.566], [1.311, 7.252, 19.584], [-5.24, 5.091, 19.575], [-1.963, 6.167, 19.598], [-1.905, 11.468, 20.081], [-5.198, 10.364, 20.097], [-2.993, 3.83, 20.114], [0.278, 4.91, 20.131], [-2.709, 8.407, 20.789], [-6.003, 7.327, 20.794], [0.578, 9.493, 20.804], [-0.527, 1.859, 20.797]]}}], "notes_on_the_results": {"notes": ["in cell 2 the two interfaces together are rich in the semiconductor's anions, as the search could choose among a face's endings and add atoms; a real contact with fewer to draw on could have another barrier", "the search could add or remove atoms at the chemical potentials given, as if from a reservoir, and the interface energy includes what that gained; had the two crystals been their only source, with pure elements left over, the same cells would give 1.80 J/m², or less if those elements reacted in turn"]}, "run_times": ["structure search with the learned potential PET-MAD, 2 runs (170 to 207 atoms): 850 to 954 s each on 16 vCPUs (AMD EPYC).", "r²SCAN relaxation in our DFT code, 2 runs (170 to 207 atoms): 171 to 468 s each on 16 vCPUs (AMD EPYC).", "r²SCAN single point in our DFT code (207 atoms): 974 s on 60 vCPUs (Intel Xeon).", "r²SCAN single point in our DFT code (170 atoms): 569 s on 60 vCPUs (Intel Xeon)."]}